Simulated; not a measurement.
{"formula": "FeSn", "space_group": "P6/mmm", "property": "shifts of the vibrations at Γ with pressure", "method": {"name": "harmonic modes at Γ, from force constants by displacements in r²SCAN, in cells with 2% less and more volume, with the shape and atoms relaxed, in the same magnetic order", "program": "The DFT code, with our own scripts for the modes and their slopes", "known_error": "In our only test on a metal, Sb, the slope was nearly twice the measured one, while in 14 insulators without moments, half of 62 measured slopes, all under 10 cm⁻¹ per GPa, were met within 0.4."}, "notes": ["A Grüneisen parameter is −d ln ν/d ln V, and a slope is that times the frequency over the bulk modulus, both at zero pressure and 0 K.", "In our tests, two codes' Grüneisen parameters differed by up to 0.15 for lines above 170 cm⁻¹, and mostly by up to 0.4 for those from 90 to 150, and none under 90 was compared. For a line near 90 cm⁻¹ that pressure softens fast, they were −5.9 and −4.4.", "The k-points can move a metal's low modes far: in our tests a denser mesh raised one by half in one metal, and made a large imaginary one real in another.", "The values leave out spin–orbit coupling.", "The remaining notes are on the crystal's structure and ground state.", "r²SCAN puts the magnetic metals Cr, Fe and Co too low in energy beside many of their compounds, so one that has been made can seem unstable, most of all where that element is among its competing phases. r²SCAN puts grey tin, the reference for Sn, about 0.1 eV per atom too far below white tin, the metal (against the real difference in Mehl et al., arXiv:2010.07168). So a metal's formation energy can be about 0.1 eV too high for each Sn atom, as our fit to measured intermetallics also finds, with a wide scatter. That changes its energy above the hull only where elemental Sn is a competing phase.", "r²SCAN can give a metal moments that are too large, or that the real one lacks, and can choose the wrong order."], "caution": "Some of these results are doubtful; see the notes after them.", "structure": {"cell": {"a": 5.31, "c": 4.515}, "sites": [["Fe", "3f", 0.5, 0, 0], ["Sn", "1a", 0, 0, 0], ["Sn", "2d", "1/3", "2/3", 0.5]], "relaxed_in": "r²SCAN", "starting_structure": "a measured one from the Crystallography Open Database"}, "values": {"highest_mode_slope_cm-1_per_GPa": 4.4, "highest_mode_gruneisen_parameter": 1.56, "least_gruneisen_parameter_of_modes_from_50_cm-1": 0.1, "modes": [{"frequency_cm-1": 83, "symmetry": "A2u", "allowed_in": "infrared", "gruneisen_parameter": 0.1, "slope_cm-1_per_GPa": 0.0, "kinetic_energy_and_motion": "Sn 89%"}, {"frequency_cm-1": 96, "symmetry": "E1u", "allowed_in": "infrared", "gruneisen_parameter": 0.8, "slope_cm-1_per_GPa": 0.9, "kinetic_energy_and_motion": "Sn 82%, Fe 18%"}, {"frequency_cm-1": 145, "symmetry": "E2g", "allowed_in": "Raman", "gruneisen_parameter": 1.5, "slope_cm-1_per_GPa": 2.4, "kinetic_energy_and_motion": "Sn 100%"}, {"frequency_cm-1": 151, "symmetry": "B1g", "allowed_in": "neither Raman nor infrared", "gruneisen_parameter": 2.2, "slope_cm-1_per_GPa": 3.5, "kinetic_energy_and_motion": "Sn 100%"}, {"frequency_cm-1": 157, "symmetry": "E1u", "allowed_in": "infrared", "gruneisen_parameter": 2.1, "slope_cm-1_per_GPa": 3.6, "kinetic_energy_and_motion": "Fe 80%, Sn 20%"}, {"frequency_cm-1": 187, "symmetry": "E2u", "allowed_in": "neither Raman nor infrared", "gruneisen_parameter": 2.14, "slope_cm-1_per_GPa": 4.3, "kinetic_energy_and_motion": "Fe 100%"}, {"frequency_cm-1": 191, "symmetry": "B2u", "allowed_in": "neither Raman nor infrared", "gruneisen_parameter": 2.54, "slope_cm-1_per_GPa": 5.2, "kinetic_energy_and_motion": "Fe 100%"}, {"frequency_cm-1": 239, "symmetry": "A2u", "allowed_in": "infrared", "gruneisen_parameter": 2.2, "slope_cm-1_per_GPa": 5.7, "kinetic_energy_and_motion": "Fe 57%, Sn 43%"}, {"frequency_cm-1": 251, "symmetry": "B1u", "allowed_in": "neither Raman nor infrared", "gruneisen_parameter": 1.17, "slope_cm-1_per_GPa": 3.1, "kinetic_energy_and_motion": "Fe 100%"}, {"frequency_cm-1": 264, "symmetry": "E1u", "allowed_in": "infrared", "gruneisen_parameter": 1.56, "slope_cm-1_per_GPa": 4.4, "kinetic_energy_and_motion": "Fe 71%, Sn 29%"}], "bulk_modulus_GPa": 93, "percent_change_of_axes_for_1_percent_of_volume": {"a": 0.3, "c": 0.39}}, "ground_state": {"method": "r²SCAN", "program": "dft", "energy_above_hull_meV_per_atom": 69, "magnetic_order": "ferromagnetic"}, "notes_on_the_results": {"notes": ["If it's really a metal, free electrons largely hide the infrared lines.", "A separate calculation of its harmonic spectrum, by frozen waves, found no imaginary mode at its own wavevectors."]}, "run_times": {"this_property": ["r²SCAN relaxation in a fixed cell, 5 runs (6 atoms, 1,100 k-points, spin-polarised, 1 step): 10 to 14 s each on 16 vCPUs (AMD EPYC), summing to 56 s.", "r²SCAN finite-difference Γ-point phonons with their ground state, 3 runs (6 atoms, 1,100 k-points, spin-polarised): 3.8 to 4.5 min each on 16 vCPUs (AMD EPYC), summing to 12 min.", "Together these used 3.5 vCPU-hours."]}}